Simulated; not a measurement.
{"formula": "ZnMn2O4", "space_group": "I4_1/amd", "property": "the optical frequencies, with the atoms that move in each", "method": {"name": "lattice dynamics at Γ, starting from the crystal as relaxed in HSE06", "program": "our DFT code", "run_in": "HSE06", "as_run": ["Our DFT code calculated the vibrations at Γ by perturbation theory in HSE06, for the relaxed crystal, in its magnetic order and averaged over that order's domains. The force constants come from a coarser k-mesh than usual, on which soft polar vibrations come out too soft."], "in_general": "The harmonic frequencies at the zone centre of the primitive cell are calculated in the ground state's own method and magnetic order, for a metal or an insulator. They leave out the longitudinal shift, anharmonicity and the rest of the zone, so they can't show that a crystal is stable. Against 15 or more crystals' measurements, r²SCAN's and HSE06's highest frequency was typically 2 or 3% off, more if soft. Our DFT code gives the force constants, or VASP the forces on displaced atoms, from which our own scripts take them. The scripts impose the crystal's symmetry and the acoustic sum rule, and find the modes."}, "notes": ["Our DFT code calculated the vibrations at Γ by perturbation theory in HSE06, for the relaxed crystal, in its magnetic order and averaged over that order's domains. The force constants come from a coarser k-mesh than usual, on which soft polar vibrations come out too soft."], "structure": {"origin_choice": 2, "cell": {"a": 5.701, "c": 9.312}, "sites": [["Zn", "4a", 0, 0.75, 0.125], ["Mn", "8d", 0, 0, 0.5], ["O", "16h", 0, 0.0258, 0.2544]], "relaxed_in": "HSE06", "starting_structure": "a measured one from the Crystallography Open Database"}, "values": {"lowest_optical_vibration_at_Γ_in_cm⁻¹": 132, "highest_vibration_at_Γ_without_the_longitudinal_shift_in_cm⁻¹": 694}, "notes_on_the_results": {"notes": ["Optical vibrations at Γ in cm⁻¹, each with the element that has the largest share of its kinetic energy: 132 (×2, 73% Mn), 166 (×2, 59% Mn), 172 (86% Zn), 173 (×2, 93% Zn), 177 (57% Zn), 201 (95% Mn), 231 (83% Mn), 252 (×2, 42% O), 286 (92% Mn), 288 (74% O), 301 (×2, 96% O), 324 (100% O), 363 (87% O), 365 (×2, 70% O), 393 (73% Mn), 394 (100% O), 401 (53% Mn), 407 (100% O), 472 (60% O), 485 (83% O), 486 (×2, 97% O), 507 (×2, 68% O), 537 (92% O), 608 (×2, 100% O), 610 (80% O), 624 (×2, 70% O), 649 (99% O), 669 (89% O), 694 (100% O). In a polar crystal these are the transverse frequencies.", "Each element's frequency in cm⁻¹, if one of its atoms moved in every primitive cell, all in step, with the other atoms held, as a root mean square over sites and directions: Zn 199, Mn 319 and O 476. The root mean square of all the frequencies at Γ, with the three acoustic ones as zero, is 405 cm⁻¹."]}, "run_times": {"this_calculation": ["Our DFT code, HSE06 DFPT Γ-point phonons with their ground state (14 atoms, 3×3×3 k-mesh, spin-polarised): 32 min on 16 vCPUs (Intel Xeon)."]}}